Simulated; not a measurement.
{"formula": "LiBa2NpO6", "space_group": "C2/m", "property": "Mössbauer parameters", "of": {"nucleus": "237Np"}, "method": {"name": "r²SCAN", "program": "dft", "known_error": "In our tests its isomer shifts missed 6 measured ones by 6 mm/s on average, of a range of 92."}, "notes": ["The parameters are for atoms at rest. They are calculated with harder PAW data than usual. Velocities are for the γ ray of 59.54 keV. The coupling is eQVzz, for the ground level's tabulated quadrupole moment Q of +3886 mb (Stone, IAEA, INDC(NDS)-0833, 2021).", "The isomer shift is against NpAl₂, from the density at the nucleus by a straight line that is fitted to the measured shifts of 6 sites. So few sites, of which only one is in a metal, make the known error itself unsure. The one of Np(VI) was missed by 16 mm/s when it was left out of the fit. We haven't compared this nucleus's calculated couplings with measured ones.", "Spin–orbit coupling is left out, which can move the gradients at and beside Np. In our tests it moved some heavy elements' by next to nothing, and Bi's in Bi₂Se₃ by over half.", "Where the asymmetry is near 1, the signs and Vzz's axis say little.", "The remaining notes are on the crystal's structure and ground state.", "Where empty 5f levels set the gap, that in r²SCAN can be far narrower than a hybrid functional's, and we haven't tested it against measurement.", "With spin–orbit coupling a gap in r²SCAN is usually too narrow, so it needn't be nearer the real one than the gap without."], "values": {"sites": {"Np": {"isomer_shift_mm_per_s": -85, "quadrupole_coupling_mm_per_s": -2.99, "Vzz_1e21_V_per_m2": -1.53, "asymmetry": 0.81, "Vzz_axis": "at 45° to its shortest bond (to O)"}}}, "structure": {"cell": {"a": 10.261, "b": 5.919, "c": 5.943, "beta": 125.39}, "sites": [["Li", "2a", 0, 0, 0], ["Ba", "4i", 0.2505, 0, 0.7507], ["Np", "2d", 0, 0.5, 0.5], ["O", "4i", 0.2604, 0, 0.2869], ["O", "8j", 0.0134, 0.2603, 0.7525]], "relaxed_in": "r²SCAN", "starting_structure": "a calculated one from the Alexandria database"}, "ground_state": {"method": "r²SCAN", "program": "dft", "energy_above_hull_meV_per_atom": 0, "magnetic_order": "none"}, "run_times": {"this_property": ["r²SCAN single point with electric field gradients (10 atoms, 280 k-points, 800 eV cutoff): 58 s on 4 vCPUs (Intel Xeon)."]}}